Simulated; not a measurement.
{"series": "Protons in whole cells of amorphous In–Ga–Zn oxides with In:Ga = 1:3", "what_changes": "Zn's share of the cations, and the rate of cooling where the members' names differ in it", "about": "These values are gathered from the members' own records, and the series may have further members that aren't given here. A pair of members is compared in the methods that have both. The methods disagree on it if two put it in opposite orders, each by more than any stated margin, and it's otherwise too close to tell if one is within that margin. Signs are counted likewise. A percentage is null where the mean size is within the margin. Agreement between methods doesn't show that they're right.", "quantities": [{"quantity": "the mean over cells of the level (+1/−1) between a cell's lowest forms, with H⁻ alone at −1, from the conduction edge, in eV", "methods_and_checks": ["Plane-wave PAW DFT, in periodic amorphous cells of about 72 metal atoms that a learned potential quenched and r²SCAN relaxed. r²SCAN found the structures, and the hybrids are single points there. DD-PBE0 has 1/ε∞ of exact exchange, and HISS is a double range-separated hybrid. \"HSE06, relaxed\" is no single point, but has each structure converged again in HSE06. The hybrids ran only at each cell's weightiest sites and saddles, of which there are mostly 10 to 25. The film wasn't annealed about the proton. At −1, H may be H⁻ on metal, or a hydroxyl beside two electrons that metals trap, which in In–Ga–Zn oxides is usually the lower. The methods share their cells, so they can agree on a difference that is only the cells' scatter, and the margin is only about one standard error of a difference. A formation energy has the Fermi level at the same method's conduction edge, with the atoms at rest, counts O from ½O₂ and H from ½H₂, and has Kumagai and Oba's correction for a charge's images, as the mean over the cell's converged structures at that charge. The level is the Fermi level at which the lowest forms that were found at the two charges tie, wherever they lie in the cell. It's counted from that edge, so one in the gap is negative. We found no measured thermodynamic level or formation energy of this defect in an amorphous film, so those and their trends with composition are unchecked. r²SCAN and HSE06 make H a shallow donor in crystalline ZnO, In₂O₃ and β-Ga₂O₃, as H or muonium is observed to be, while DD-PBE0 and HISS put its (+1/−1) level 0.3 eV under β-Ga₂O₃'s conduction edge. In dense amorphous InGaZnO₄ each method makes the lowest H⁺ stabler than the lowest H⁻ up to the conduction edge, in all eight cells, and in HSE06 no neutral atom was stable at any of 58 sites, as measured carriers and muons imply. A hydroxyl beside two trapped electrons, which was searched after that check, is stabler than the cell's lowest H⁺ at the edge in one of them in DD-PBE0 and HISS, and in none in r²SCAN or HSE06. With no bar set, H⁻'s filled level there (at the 50 or so sites where it stood out from the valence band) was on average 27% shallower in HSE06 than a measured state that grows with H but may be OH's, and 3 to 6% deeper in HISS and DD-PBE0. Five of hydrogen's harmonic wavenumbers in crystalline ZnO and In₂O₃ were 5.3% from measured ones in r²SCAN (root mean square, with the stretches' anharmonicity taken out), which just misses our bar of 5%. HSE06's gap of amorphous InGaZnO₄ is 21% under measured ones, and DD-PBE0's and HISS's are 8 to 9% over."], "members": [{"member": "In:Ga:Zn = 1:3:2, cooled at 10 K/ps", "note": "8 cells have it, and the standard error is about 0.05.", "r²SCAN": 0.79, "HSE06": 0.59, "DD-PBE0": 0.11, "HISS": 0.21, "HSE06, relaxed": 0.56}, {"member": "In:Ga:Zn = 1:3:6, cooled at 10 K/ps", "note": "8 cells have it, and the standard error is about 0.07.", "r²SCAN": 0.71, "HSE06": 0.51, "DD-PBE0": 0.06, "HISS": 0.14, "HSE06, relaxed": 0.48}], "agreement": {"margin": 0.09, "all methods": {"on_each_member's_sign": {"agree": 1, "disagree": 0, "too_close_to_tell": 1}, "on_each_pair's_order": {"agree": 0, "disagree": 0, "too_close_to_tell": 1}}, "HSE06 against r²SCAN": {"on_each_member's_sign": {"agree": 2, "disagree": 0}, "on_each_pair's_order": {"agree": 0, "disagree": 0, "too_close_to_tell": 1}, "mean_difference": -0.2, "mean_absolute_difference_as_percent_of_the_mean_size": 26.7, "mean_absolute_difference_in_changes_between_members_as_percent_of_their_mean_size": null}, "DD-PBE0 against r²SCAN": {"on_each_member's_sign": {"agree": 1, "disagree": 0, "too_close_to_tell": 1}, "on_each_pair's_order": {"agree": 0, "disagree": 0, "too_close_to_tell": 1}, "mean_difference": -0.665, "mean_absolute_difference_as_percent_of_the_mean_size": 88.7, "mean_absolute_difference_in_changes_between_members_as_percent_of_their_mean_size": null}, "HISS against r²SCAN": {"on_each_member's_sign": {"agree": 2, "disagree": 0}, "on_each_pair's_order": {"agree": 0, "disagree": 0, "too_close_to_tell": 1}, "mean_difference": -0.575, "mean_absolute_difference_as_percent_of_the_mean_size": 76.7, "mean_absolute_difference_in_changes_between_members_as_percent_of_their_mean_size": null}, "HSE06, relaxed against r²SCAN": {"on_each_member's_sign": {"agree": 2, "disagree": 0}, "on_each_pair's_order": {"agree": 0, "disagree": 0, "too_close_to_tell": 1}, "mean_difference": -0.23, "mean_absolute_difference_as_percent_of_the_mean_size": 30.7, "mean_absolute_difference_in_changes_between_members_as_percent_of_their_mean_size": null}}}, {"quantity": "the mean over cells of the level (+1/−1) between a cell's lowest forms, with the lower of H⁻ and a hydroxyl beside two trapped electrons, from the conduction edge, in eV", "methods_and_checks": ["Plane-wave PAW DFT, in periodic amorphous cells of about 72 metal atoms that a learned potential quenched and r²SCAN relaxed. r²SCAN found the structures, and the hybrids are single points there. DD-PBE0 has 1/ε∞ of exact exchange, and HISS is a double range-separated hybrid. \"HSE06, relaxed\" is no single point, but has each structure converged again in HSE06. The hybrids ran only at each cell's weightiest sites and saddles, of which there are mostly 10 to 25. The film wasn't annealed about the proton. At −1, H may be H⁻ on metal, or a hydroxyl beside two electrons that metals trap, which in In–Ga–Zn oxides is usually the lower. The methods share their cells, so they can agree on a difference that is only the cells' scatter, and the margin is only about one standard error of a difference. A formation energy has the Fermi level at the same method's conduction edge, with the atoms at rest, counts O from ½O₂ and H from ½H₂, and has Kumagai and Oba's correction for a charge's images, as the mean over the cell's converged structures at that charge. The level is the Fermi level at which the lowest forms that were found at the two charges tie, wherever they lie in the cell. It's counted from that edge, so one in the gap is negative. At −1, H was also searched throughout the cell as a hydroxyl beside two electrons that metals trap, mostly by drawing two metals together as the O between them made way. That search was at (¼, ¼, ¼), and passed over any form whose undoing left the glass itself lower. Each such form has its own correction for images. It had no hops, so how fast it arises is unknown. We found no measured thermodynamic level or formation energy of this defect in an amorphous film, so those and their trends with composition are unchecked. r²SCAN and HSE06 make H a shallow donor in crystalline ZnO, In₂O₃ and β-Ga₂O₃, as H or muonium is observed to be, while DD-PBE0 and HISS put its (+1/−1) level 0.3 eV under β-Ga₂O₃'s conduction edge. In dense amorphous InGaZnO₄ each method makes the lowest H⁺ stabler than the lowest H⁻ up to the conduction edge, in all eight cells, and in HSE06 no neutral atom was stable at any of 58 sites, as measured carriers and muons imply. A hydroxyl beside two trapped electrons, which was searched after that check, is stabler than the cell's lowest H⁺ at the edge in one of them in DD-PBE0 and HISS, and in none in r²SCAN or HSE06. With no bar set, H⁻'s filled level there (at the 50 or so sites where it stood out from the valence band) was on average 27% shallower in HSE06 than a measured state that grows with H but may be OH's, and 3 to 6% deeper in HISS and DD-PBE0. Five of hydrogen's harmonic wavenumbers in crystalline ZnO and In₂O₃ were 5.3% from measured ones in r²SCAN (root mean square, with the stretches' anharmonicity taken out), which just misses our bar of 5%. HSE06's gap of amorphous InGaZnO₄ is 21% under measured ones, and DD-PBE0's and HISS's are 8 to 9% over."], "members": [{"member": "In:Ga:Zn = 1:3:2, cooled at 10 K/ps", "note": "8 cells have it, and the standard error is about 0.07.", "r²SCAN": 0.58, "HSE06": 0.34, "DD-PBE0": -0.13, "HISS": 0.02, "HSE06, relaxed": 0.3}, {"member": "In:Ga:Zn = 1:3:6, cooled at 10 K/ps", "note": "8 cells have it, and the standard error is about 0.09. In 1 of those cells it rests on a trap that is shallow in r²SCAN, and half or more of such forms ionised in a larger cell.", "r²SCAN": 0.57, "HSE06": 0.33, "DD-PBE0": -0.1, "HISS": 0.04, "HSE06, relaxed": 0.31}], "agreement": {"margin": 0.12, "all methods": {"on_each_member's_sign": {"agree": 0, "disagree": 1, "too_close_to_tell": 1}, "on_each_pair's_order": {"agree": 0, "disagree": 0, "too_close_to_tell": 1}}, "HSE06 against r²SCAN": {"on_each_member's_sign": {"agree": 2, "disagree": 0}, "on_each_pair's_order": {"agree": 0, "disagree": 0, "too_close_to_tell": 1}, "mean_difference": -0.24, "mean_absolute_difference_as_percent_of_the_mean_size": 41.7, "mean_absolute_difference_in_changes_between_members_as_percent_of_their_mean_size": null}, "DD-PBE0 against r²SCAN": {"on_each_member's_sign": {"agree": 0, "disagree": 1, "too_close_to_tell": 1}, "on_each_pair's_order": {"agree": 0, "disagree": 0, "too_close_to_tell": 1}, "mean_difference": -0.69, "mean_absolute_difference_as_percent_of_the_mean_size": 120.0, "mean_absolute_difference_in_changes_between_members_as_percent_of_their_mean_size": null}, "HISS against r²SCAN": {"on_each_member's_sign": {"agree": 0, "disagree": 0, "too_close_to_tell": 2}, "on_each_pair's_order": {"agree": 0, "disagree": 0, "too_close_to_tell": 1}, "mean_difference": -0.545, "mean_absolute_difference_as_percent_of_the_mean_size": 94.8, "mean_absolute_difference_in_changes_between_members_as_percent_of_their_mean_size": null}, "HSE06, relaxed against r²SCAN": {"on_each_member's_sign": {"agree": 2, "disagree": 0}, "on_each_pair's_order": {"agree": 0, "disagree": 0, "too_close_to_tell": 1}, "mean_difference": -0.27, "mean_absolute_difference_as_percent_of_the_mean_size": 47.0, "mean_absolute_difference_in_changes_between_members_as_percent_of_their_mean_size": null}}}, {"quantity": "the mean over cells of a cell's lowest formation energy at charge +1, with the Fermi level at the conduction edge, in eV", "methods_and_checks": ["Plane-wave PAW DFT, in periodic amorphous cells of about 72 metal atoms that a learned potential quenched and r²SCAN relaxed. r²SCAN found the structures, and the hybrids are single points there. DD-PBE0 has 1/ε∞ of exact exchange, and HISS is a double range-separated hybrid. \"HSE06, relaxed\" is no single point, but has each structure converged again in HSE06. The hybrids ran only at each cell's weightiest sites and saddles, of which there are mostly 10 to 25. The film wasn't annealed about the proton. At −1, H may be H⁻ on metal, or a hydroxyl beside two electrons that metals trap, which in In–Ga–Zn oxides is usually the lower. The methods share their cells, so they can agree on a difference that is only the cells' scatter, and the margin is only about one standard error of a difference. A formation energy has the Fermi level at the same method's conduction edge, with the atoms at rest, counts O from ½O₂ and H from ½H₂, and has Kumagai and Oba's correction for a charge's images, as the mean over the cell's converged structures at that charge. The level is the Fermi level at which the lowest forms that were found at the two charges tie, wherever they lie in the cell. It's counted from that edge, so one in the gap is negative. We found no measured thermodynamic level or formation energy of this defect in an amorphous film, so those and their trends with composition are unchecked. r²SCAN and HSE06 make H a shallow donor in crystalline ZnO, In₂O₃ and β-Ga₂O₃, as H or muonium is observed to be, while DD-PBE0 and HISS put its (+1/−1) level 0.3 eV under β-Ga₂O₃'s conduction edge. In dense amorphous InGaZnO₄ each method makes the lowest H⁺ stabler than the lowest H⁻ up to the conduction edge, in all eight cells, and in HSE06 no neutral atom was stable at any of 58 sites, as measured carriers and muons imply. A hydroxyl beside two trapped electrons, which was searched after that check, is stabler than the cell's lowest H⁺ at the edge in one of them in DD-PBE0 and HISS, and in none in r²SCAN or HSE06. With no bar set, H⁻'s filled level there (at the 50 or so sites where it stood out from the valence band) was on average 27% shallower in HSE06 than a measured state that grows with H but may be OH's, and 3 to 6% deeper in HISS and DD-PBE0. Five of hydrogen's harmonic wavenumbers in crystalline ZnO and In₂O₃ were 5.3% from measured ones in r²SCAN (root mean square, with the stretches' anharmonicity taken out), which just misses our bar of 5%. HSE06's gap of amorphous InGaZnO₄ is 21% under measured ones, and DD-PBE0's and HISS's are 8 to 9% over."], "members": [{"member": "In:Ga:Zn = 1:3:2, cooled at 10 K/ps", "note": "8 cells have it, and the standard error is about 0.06.", "r²SCAN": -0.96, "HSE06": -0.72, "DD-PBE0": -0.26, "HISS": -0.37, "HSE06, relaxed": -0.69}, {"member": "In:Ga:Zn = 1:3:6, cooled at 10 K/ps", "note": "8 cells have it, and the standard error is about 0.05.", "r²SCAN": -0.95, "HSE06": -0.76, "DD-PBE0": -0.34, "HISS": -0.52, "HSE06, relaxed": -0.73}], "agreement": {"margin": 0.09, "all methods": {"on_each_member's_sign": {"agree": 2, "disagree": 0}, "on_each_pair's_order": {"agree": 0, "disagree": 0, "too_close_to_tell": 1}}, "HSE06 against r²SCAN": {"on_each_member's_sign": {"agree": 2, "disagree": 0}, "on_each_pair's_order": {"agree": 0, "disagree": 0, "too_close_to_tell": 1}, "mean_difference": 0.215, "mean_absolute_difference_as_percent_of_the_mean_size": 22.5, "mean_absolute_difference_in_changes_between_members_as_percent_of_their_mean_size": null}, "DD-PBE0 against r²SCAN": {"on_each_member's_sign": {"agree": 2, "disagree": 0}, "on_each_pair's_order": {"agree": 0, "disagree": 0, "too_close_to_tell": 1}, "mean_difference": 0.655, "mean_absolute_difference_as_percent_of_the_mean_size": 68.6, "mean_absolute_difference_in_changes_between_members_as_percent_of_their_mean_size": null}, "HISS against r²SCAN": {"on_each_member's_sign": {"agree": 2, "disagree": 0}, "on_each_pair's_order": {"agree": 0, "disagree": 0, "too_close_to_tell": 1}, "mean_difference": 0.51, "mean_absolute_difference_as_percent_of_the_mean_size": 53.4, "mean_absolute_difference_in_changes_between_members_as_percent_of_their_mean_size": null}, "HSE06, relaxed against r²SCAN": {"on_each_member's_sign": {"agree": 2, "disagree": 0}, "on_each_pair's_order": {"agree": 0, "disagree": 0, "too_close_to_tell": 1}, "mean_difference": 0.245, "mean_absolute_difference_as_percent_of_the_mean_size": 25.7, "mean_absolute_difference_in_changes_between_members_as_percent_of_their_mean_size": null}}}, {"quantity": "the mean over cells of a cell's lowest formation energy at charge −1 as H⁻, with the Fermi level at the conduction edge, in eV", "methods_and_checks": ["Plane-wave PAW DFT, in periodic amorphous cells of about 72 metal atoms that a learned potential quenched and r²SCAN relaxed. r²SCAN found the structures, and the hybrids are single points there. DD-PBE0 has 1/ε∞ of exact exchange, and HISS is a double range-separated hybrid. \"HSE06, relaxed\" is no single point, but has each structure converged again in HSE06. The hybrids ran only at each cell's weightiest sites and saddles, of which there are mostly 10 to 25. The film wasn't annealed about the proton. At −1, H may be H⁻ on metal, or a hydroxyl beside two electrons that metals trap, which in In–Ga–Zn oxides is usually the lower. The methods share their cells, so they can agree on a difference that is only the cells' scatter, and the margin is only about one standard error of a difference. A formation energy has the Fermi level at the same method's conduction edge, with the atoms at rest, counts O from ½O₂ and H from ½H₂, and has Kumagai and Oba's correction for a charge's images, as the mean over the cell's converged structures at that charge. The level is the Fermi level at which the lowest forms that were found at the two charges tie, wherever they lie in the cell. It's counted from that edge, so one in the gap is negative. We found no measured thermodynamic level or formation energy of this defect in an amorphous film, so those and their trends with composition are unchecked. r²SCAN and HSE06 make H a shallow donor in crystalline ZnO, In₂O₃ and β-Ga₂O₃, as H or muonium is observed to be, while DD-PBE0 and HISS put its (+1/−1) level 0.3 eV under β-Ga₂O₃'s conduction edge. In dense amorphous InGaZnO₄ each method makes the lowest H⁺ stabler than the lowest H⁻ up to the conduction edge, in all eight cells, and in HSE06 no neutral atom was stable at any of 58 sites, as measured carriers and muons imply. A hydroxyl beside two trapped electrons, which was searched after that check, is stabler than the cell's lowest H⁺ at the edge in one of them in DD-PBE0 and HISS, and in none in r²SCAN or HSE06. With no bar set, H⁻'s filled level there (at the 50 or so sites where it stood out from the valence band) was on average 27% shallower in HSE06 than a measured state that grows with H but may be OH's, and 3 to 6% deeper in HISS and DD-PBE0. Five of hydrogen's harmonic wavenumbers in crystalline ZnO and In₂O₃ were 5.3% from measured ones in r²SCAN (root mean square, with the stretches' anharmonicity taken out), which just misses our bar of 5%. HSE06's gap of amorphous InGaZnO₄ is 21% under measured ones, and DD-PBE0's and HISS's are 8 to 9% over."], "members": [{"member": "In:Ga:Zn = 1:3:2, cooled at 10 K/ps", "note": "8 cells have it, and the standard error is about 0.05.", "r²SCAN": 0.63, "HSE06": 0.45, "DD-PBE0": -0.04, "HISS": 0.05, "HSE06, relaxed": 0.42}, {"member": "In:Ga:Zn = 1:3:6, cooled at 10 K/ps", "note": "8 cells have it, and the standard error is about 0.12.", "r²SCAN": 0.47, "HSE06": 0.25, "DD-PBE0": -0.23, "HISS": -0.24, "HSE06, relaxed": 0.22}], "agreement": {"margin": 0.17, "all methods": {"on_each_member's_sign": {"agree": 0, "disagree": 1, "too_close_to_tell": 1}, "on_each_pair's_order": {"agree": 0, "disagree": 0, "too_close_to_tell": 1}}, "HSE06 against r²SCAN": {"on_each_member's_sign": {"agree": 2, "disagree": 0}, "on_each_pair's_order": {"agree": 0, "disagree": 0, "too_close_to_tell": 1}, "mean_difference": -0.2, "mean_absolute_difference_as_percent_of_the_mean_size": 36.4, "mean_absolute_difference_in_changes_between_members_as_percent_of_their_mean_size": null}, "DD-PBE0 against r²SCAN": {"on_each_member's_sign": {"agree": 0, "disagree": 1, "too_close_to_tell": 1}, "on_each_pair's_order": {"agree": 0, "disagree": 0, "too_close_to_tell": 1}, "mean_difference": -0.685, "mean_absolute_difference_as_percent_of_the_mean_size": 124.5, "mean_absolute_difference_in_changes_between_members_as_percent_of_their_mean_size": null}, "HISS against r²SCAN": {"on_each_member's_sign": {"agree": 0, "disagree": 1, "too_close_to_tell": 1}, "on_each_pair's_order": {"agree": 0, "disagree": 0, "too_close_to_tell": 1}, "mean_difference": -0.645, "mean_absolute_difference_as_percent_of_the_mean_size": 117.3, "mean_absolute_difference_in_changes_between_members_as_percent_of_their_mean_size": null}, "HSE06, relaxed against r²SCAN": {"on_each_member's_sign": {"agree": 2, "disagree": 0}, "on_each_pair's_order": {"agree": 0, "disagree": 0, "too_close_to_tell": 1}, "mean_difference": -0.23, "mean_absolute_difference_as_percent_of_the_mean_size": 41.8, "mean_absolute_difference_in_changes_between_members_as_percent_of_their_mean_size": null}}}, {"quantity": "the mean over cells of the long-range barrier at charge +1, in eV", "methods_and_checks": ["Plane-wave PAW DFT, in periodic amorphous cells of about 72 metal atoms that a learned potential quenched and r²SCAN relaxed. r²SCAN found the structures, and the hybrids are single points there. DD-PBE0 has 1/ε∞ of exact exchange, and HISS is a double range-separated hybrid. \"HSE06, relaxed\" is no single point, but has each structure converged again in HSE06. The hybrids ran only at each cell's weightiest sites and saddles, of which there are mostly 10 to 25. The film wasn't annealed about the proton. At −1, H may be H⁻ on metal, or a hydroxyl beside two electrons that metals trap, which in In–Ga–Zn oxides is usually the lower. The methods share their cells, so they can agree on a difference that is only the cells' scatter, and the margin is only about one standard error of a difference. D is the diffusivity of one defect of charge +1 on a cell's network of hops, and the barrier is that of the lowest way across it. D at the edge is for the Fermi level at the conduction edge, if the proton freely becomes the cell's lowest hydride or, where that was searched, its lowest hydroxyl beside two trapped electrons, which are assumed not to move. It counts H's own three modes in each. A hydride can in fact hop, which may raise it by several decades where the (+1/−1) level is in the gap, while a lower form at −1 would lower it. For H⁺ in crystalline In₂O₃, HSE06's diffusivity at 450 °C was 6 times the measured one, within our bar of 30 times, but its activation energy was 44% (0.21 eV) too high, which misses our bar of 25%. In amorphous InGaZnO₄, HSE06's diffusivity (a geometric mean of eight cells) was off from four measured ones by a factor of 12 (from the logarithms' root mean square), within the bar of 30, being about 12 times too low at 100 °C and 19 times too high at 400. Its activation energy was 54% (0.44 eV) over the slope through those four, which misses the bar of 25%, and the other methods' were 46 to 68% over. The search was widened after the first comparison, in which HSE06 had a factor of 14 and 61%. The four are from one study, by way of a later paper's figure, of films rich in H whose ratio we took to be 1:1:1, and don't lie on one line: deuterium's slope up to 200 °C is 0.89 eV, and H's from 300 °C is 1.29. In crystalline ZnO, where we set no bar as measured slopes disagree, HSE06's diffusivity at 300 °C was about 85 times two measured ones, which traps may lower. Models of films' anneals and transistors' drift that were built on like calculations have missed their tests against measurements."], "members": [{"member": "In:Ga:Zn = 1:3:2, cooled at 10 K/ps", "note": "8 cells have it, and the standard error is about 0.05.", "r²SCAN": 1.34, "HSE06": 1.36, "DD-PBE0": 1.38, "HISS": 1.46, "HSE06, relaxed": 1.36}, {"member": "In:Ga:Zn = 1:3:6, cooled at 10 K/ps", "note": "8 cells have it, and the standard error is about 0.03.", "r²SCAN": 1.16, "HSE06": 1.22, "DD-PBE0": 1.25, "HISS": 1.34, "HSE06, relaxed": 1.22}], "agreement": {"margin": 0.08, "all methods": {"on_each_member's_sign": {"agree": 2, "disagree": 0}, "on_each_pair's_order": {"agree": 1, "disagree": 0}}, "HSE06 against r²SCAN": {"on_each_member's_sign": {"agree": 2, "disagree": 0}, "on_each_pair's_order": {"agree": 1, "disagree": 0}, "mean_difference": 0.04, "mean_absolute_difference_as_percent_of_the_mean_size": 3.2, "mean_absolute_difference_in_changes_between_members_as_percent_of_their_mean_size": 22.2}, "DD-PBE0 against r²SCAN": {"on_each_member's_sign": {"agree": 2, "disagree": 0}, "on_each_pair's_order": {"agree": 1, "disagree": 0}, "mean_difference": 0.065, "mean_absolute_difference_as_percent_of_the_mean_size": 5.2, "mean_absolute_difference_in_changes_between_members_as_percent_of_their_mean_size": 27.8}, "HISS against r²SCAN": {"on_each_member's_sign": {"agree": 2, "disagree": 0}, "on_each_pair's_order": {"agree": 1, "disagree": 0}, "mean_difference": 0.15, "mean_absolute_difference_as_percent_of_the_mean_size": 12.0, "mean_absolute_difference_in_changes_between_members_as_percent_of_their_mean_size": 33.3}, "HSE06, relaxed against r²SCAN": {"on_each_member's_sign": {"agree": 2, "disagree": 0}, "on_each_pair's_order": {"agree": 1, "disagree": 0}, "mean_difference": 0.04, "mean_absolute_difference_as_percent_of_the_mean_size": 3.2, "mean_absolute_difference_in_changes_between_members_as_percent_of_their_mean_size": 22.2}}}, {"quantity": "the mean over cells of the formation energy at charge +1 at the top of the lowest way of hops across a cell, with the Fermi level at the conduction edge, in eV", "methods_and_checks": ["Plane-wave PAW DFT, in periodic amorphous cells of about 72 metal atoms that a learned potential quenched and r²SCAN relaxed. r²SCAN found the structures, and the hybrids are single points there. DD-PBE0 has 1/ε∞ of exact exchange, and HISS is a double range-separated hybrid. \"HSE06, relaxed\" is no single point, but has each structure converged again in HSE06. The hybrids ran only at each cell's weightiest sites and saddles, of which there are mostly 10 to 25. The film wasn't annealed about the proton. At −1, H may be H⁻ on metal, or a hydroxyl beside two electrons that metals trap, which in In–Ga–Zn oxides is usually the lower. The methods share their cells, so they can agree on a difference that is only the cells' scatter, and the margin is only about one standard error of a difference. A formation energy has the Fermi level at the same method's conduction edge, with the atoms at rest, counts O from ½O₂ and H from ½H₂, and has Kumagai and Oba's correction for a charge's images, as the mean over the cell's converged structures at that charge. The level is the Fermi level at which the lowest forms that were found at the two charges tie, wherever they lie in the cell. It's counted from that edge, so one in the gap is negative. For H⁺ in crystalline In₂O₃, HSE06's diffusivity at 450 °C was 6 times the measured one, within our bar of 30 times, but its activation energy was 44% (0.21 eV) too high, which misses our bar of 25%. In amorphous InGaZnO₄, HSE06's diffusivity (a geometric mean of eight cells) was off from four measured ones by a factor of 12 (from the logarithms' root mean square), within the bar of 30, being about 12 times too low at 100 °C and 19 times too high at 400. Its activation energy was 54% (0.44 eV) over the slope through those four, which misses the bar of 25%, and the other methods' were 46 to 68% over. The search was widened after the first comparison, in which HSE06 had a factor of 14 and 61%. The four are from one study, by way of a later paper's figure, of films rich in H whose ratio we took to be 1:1:1, and don't lie on one line: deuterium's slope up to 200 °C is 0.89 eV, and H's from 300 °C is 1.29. In crystalline ZnO, where we set no bar as measured slopes disagree, HSE06's diffusivity at 300 °C was about 85 times two measured ones, which traps may lower. Models of films' anneals and transistors' drift that were built on like calculations have missed their tests against measurements."], "members": [{"member": "In:Ga:Zn = 1:3:2, cooled at 10 K/ps", "note": "8 cells have it, and the standard error is about 0.02.", "r²SCAN": 0.38, "HSE06": 0.64, "DD-PBE0": 1.13, "HISS": 1.09, "HSE06, relaxed": 0.67}, {"member": "In:Ga:Zn = 1:3:6, cooled at 10 K/ps", "note": "8 cells have it, and the standard error is about 0.03.", "r²SCAN": 0.21, "HSE06": 0.46, "DD-PBE0": 0.9, "HISS": 0.82, "HSE06, relaxed": 0.49}], "agreement": {"margin": 0.05, "all methods": {"on_each_member's_sign": {"agree": 2, "disagree": 0}, "on_each_pair's_order": {"agree": 1, "disagree": 0}}, "HSE06 against r²SCAN": {"on_each_member's_sign": {"agree": 2, "disagree": 0}, "on_each_pair's_order": {"agree": 1, "disagree": 0}, "mean_difference": 0.255, "mean_absolute_difference_as_percent_of_the_mean_size": 86.4, "mean_absolute_difference_in_changes_between_members_as_percent_of_their_mean_size": 5.9}, "DD-PBE0 against r²SCAN": {"on_each_member's_sign": {"agree": 2, "disagree": 0}, "on_each_pair's_order": {"agree": 1, "disagree": 0}, "mean_difference": 0.72, "mean_absolute_difference_as_percent_of_the_mean_size": 244.1, "mean_absolute_difference_in_changes_between_members_as_percent_of_their_mean_size": 35.3}, "HISS against r²SCAN": {"on_each_member's_sign": {"agree": 2, "disagree": 0}, "on_each_pair's_order": {"agree": 1, "disagree": 0}, "mean_difference": 0.66, "mean_absolute_difference_as_percent_of_the_mean_size": 223.7, "mean_absolute_difference_in_changes_between_members_as_percent_of_their_mean_size": 58.8}, "HSE06, relaxed against r²SCAN": {"on_each_member's_sign": {"agree": 2, "disagree": 0}, "on_each_pair's_order": {"agree": 1, "disagree": 0}, "mean_difference": 0.285, "mean_absolute_difference_as_percent_of_the_mean_size": 96.6, "mean_absolute_difference_in_changes_between_members_as_percent_of_their_mean_size": 5.9}}}, {"quantity": "the mean over cells of log10 of D, in cm²/s, at 300 °C", "methods_and_checks": ["Plane-wave PAW DFT, in periodic amorphous cells of about 72 metal atoms that a learned potential quenched and r²SCAN relaxed. r²SCAN found the structures, and the hybrids are single points there. DD-PBE0 has 1/ε∞ of exact exchange, and HISS is a double range-separated hybrid. \"HSE06, relaxed\" is no single point, but has each structure converged again in HSE06. The hybrids ran only at each cell's weightiest sites and saddles, of which there are mostly 10 to 25. The film wasn't annealed about the proton. At −1, H may be H⁻ on metal, or a hydroxyl beside two electrons that metals trap, which in In–Ga–Zn oxides is usually the lower. The methods share their cells, so they can agree on a difference that is only the cells' scatter, and the margin is only about one standard error of a difference. D is the diffusivity of one defect of charge +1 on a cell's network of hops, and the barrier is that of the lowest way across it. D at the edge is for the Fermi level at the conduction edge, if the proton freely becomes the cell's lowest hydride or, where that was searched, its lowest hydroxyl beside two trapped electrons, which are assumed not to move. It counts H's own three modes in each. A hydride can in fact hop, which may raise it by several decades where the (+1/−1) level is in the gap, while a lower form at −1 would lower it. For H⁺ in crystalline In₂O₃, HSE06's diffusivity at 450 °C was 6 times the measured one, within our bar of 30 times, but its activation energy was 44% (0.21 eV) too high, which misses our bar of 25%. In amorphous InGaZnO₄, HSE06's diffusivity (a geometric mean of eight cells) was off from four measured ones by a factor of 12 (from the logarithms' root mean square), within the bar of 30, being about 12 times too low at 100 °C and 19 times too high at 400. Its activation energy was 54% (0.44 eV) over the slope through those four, which misses the bar of 25%, and the other methods' were 46 to 68% over. The search was widened after the first comparison, in which HSE06 had a factor of 14 and 61%. The four are from one study, by way of a later paper's figure, of films rich in H whose ratio we took to be 1:1:1, and don't lie on one line: deuterium's slope up to 200 °C is 0.89 eV, and H's from 300 °C is 1.29. In crystalline ZnO, where we set no bar as measured slopes disagree, HSE06's diffusivity at 300 °C was about 85 times two measured ones, which traps may lower. Models of films' anneals and transistors' drift that were built on like calculations have missed their tests against measurements."], "members": [{"member": "In:Ga:Zn = 1:3:2, cooled at 10 K/ps", "note": "8 cells have it, and the standard error is about 0.6.", "r²SCAN": -12.6, "HSE06": -12.8, "DD-PBE0": -12.9, "HISS": -13.3, "HSE06, relaxed": -12.8}, {"member": "In:Ga:Zn = 1:3:6, cooled at 10 K/ps", "note": "8 cells have it, and the standard error is about 0.4.", "r²SCAN": -10.8, "HSE06": -11.1, "DD-PBE0": -11.3, "HISS": -12.1, "HSE06, relaxed": -11.1}], "agreement": {"margin": 0.85, "all methods": {"on_each_member's_sign": {"agree": 2, "disagree": 0}, "on_each_pair's_order": {"agree": 1, "disagree": 0}}, "HSE06 against r²SCAN": {"on_each_member's_sign": {"agree": 2, "disagree": 0}, "on_each_pair's_order": {"agree": 1, "disagree": 0}, "mean_difference": -0.25, "mean_absolute_difference_as_percent_of_the_mean_size": 2.1, "mean_absolute_difference_in_changes_between_members_as_percent_of_their_mean_size": 5.6}, "DD-PBE0 against r²SCAN": {"on_each_member's_sign": {"agree": 2, "disagree": 0}, "on_each_pair's_order": {"agree": 1, "disagree": 0}, "mean_difference": -0.4, "mean_absolute_difference_as_percent_of_the_mean_size": 3.4, "mean_absolute_difference_in_changes_between_members_as_percent_of_their_mean_size": 11.1}, "HISS against r²SCAN": {"on_each_member's_sign": {"agree": 2, "disagree": 0}, "on_each_pair's_order": {"agree": 1, "disagree": 0}, "mean_difference": -1.0, "mean_absolute_difference_as_percent_of_the_mean_size": 8.5, "mean_absolute_difference_in_changes_between_members_as_percent_of_their_mean_size": 33.3}, "HSE06, relaxed against r²SCAN": {"on_each_member's_sign": {"agree": 2, "disagree": 0}, "on_each_pair's_order": {"agree": 1, "disagree": 0}, "mean_difference": -0.25, "mean_absolute_difference_as_percent_of_the_mean_size": 2.1, "mean_absolute_difference_in_changes_between_members_as_percent_of_their_mean_size": 5.6}}}, {"quantity": "the mean over cells of log10 of D at the edge, in cm²/s, at 300 °C", "methods_and_checks": ["Plane-wave PAW DFT, in periodic amorphous cells of about 72 metal atoms that a learned potential quenched and r²SCAN relaxed. r²SCAN found the structures, and the hybrids are single points there. DD-PBE0 has 1/ε∞ of exact exchange, and HISS is a double range-separated hybrid. \"HSE06, relaxed\" is no single point, but has each structure converged again in HSE06. The hybrids ran only at each cell's weightiest sites and saddles, of which there are mostly 10 to 25. The film wasn't annealed about the proton. At −1, H may be H⁻ on metal, or a hydroxyl beside two electrons that metals trap, which in In–Ga–Zn oxides is usually the lower. The methods share their cells, so they can agree on a difference that is only the cells' scatter, and the margin is only about one standard error of a difference. D is the diffusivity of one defect of charge +1 on a cell's network of hops, and the barrier is that of the lowest way across it. D at the edge is for the Fermi level at the conduction edge, if the proton freely becomes the cell's lowest hydride or, where that was searched, its lowest hydroxyl beside two trapped electrons, which are assumed not to move. It counts H's own three modes in each. A hydride can in fact hop, which may raise it by several decades where the (+1/−1) level is in the gap, while a lower form at −1 would lower it. For H⁺ in crystalline In₂O₃, HSE06's diffusivity at 450 °C was 6 times the measured one, within our bar of 30 times, but its activation energy was 44% (0.21 eV) too high, which misses our bar of 25%. In amorphous InGaZnO₄, HSE06's diffusivity (a geometric mean of eight cells) was off from four measured ones by a factor of 12 (from the logarithms' root mean square), within the bar of 30, being about 12 times too low at 100 °C and 19 times too high at 400. Its activation energy was 54% (0.44 eV) over the slope through those four, which misses the bar of 25%, and the other methods' were 46 to 68% over. The search was widened after the first comparison, in which HSE06 had a factor of 14 and 61%. The four are from one study, by way of a later paper's figure, of films rich in H whose ratio we took to be 1:1:1, and don't lie on one line: deuterium's slope up to 200 °C is 0.89 eV, and H's from 300 °C is 1.29. In crystalline ZnO, where we set no bar as measured slopes disagree, HSE06's diffusivity at 300 °C was about 85 times two measured ones, which traps may lower. Models of films' anneals and transistors' drift that were built on like calculations have missed their tests against measurements."], "members": [{"member": "In:Ga:Zn = 1:3:2, cooled at 10 K/ps", "note": "8 cells have it, and the standard error is about 0.6.", "r²SCAN": -12.6, "HSE06": -12.8, "DD-PBE0": -15.4, "HISS": -14.3, "HSE06, relaxed": -12.8}, {"member": "In:Ga:Zn = 1:3:6, cooled at 10 K/ps", "note": "8 cells have it, and the standard error is about 0.6.", "r²SCAN": -10.8, "HSE06": -11.4, "DD-PBE0": -13.8, "HISS": -13.4, "HSE06, relaxed": -11.4}], "agreement": {"margin": 0.89, "all methods": {"on_each_member's_sign": {"agree": 2, "disagree": 0}, "on_each_pair's_order": {"agree": 1, "disagree": 0}}, "HSE06 against r²SCAN": {"on_each_member's_sign": {"agree": 2, "disagree": 0}, "on_each_pair's_order": {"agree": 1, "disagree": 0}, "mean_difference": -0.4, "mean_absolute_difference_as_percent_of_the_mean_size": 3.4, "mean_absolute_difference_in_changes_between_members_as_percent_of_their_mean_size": 22.2}, "DD-PBE0 against r²SCAN": {"on_each_member's_sign": {"agree": 2, "disagree": 0}, "on_each_pair's_order": {"agree": 1, "disagree": 0}, "mean_difference": -2.9, "mean_absolute_difference_as_percent_of_the_mean_size": 24.8, "mean_absolute_difference_in_changes_between_members_as_percent_of_their_mean_size": 11.1}, "HISS against r²SCAN": {"on_each_member's_sign": {"agree": 2, "disagree": 0}, "on_each_pair's_order": {"agree": 1, "disagree": 0}, "mean_difference": -2.15, "mean_absolute_difference_as_percent_of_the_mean_size": 18.4, "mean_absolute_difference_in_changes_between_members_as_percent_of_their_mean_size": 50.0}, "HSE06, relaxed against r²SCAN": {"on_each_member's_sign": {"agree": 2, "disagree": 0}, "on_each_pair's_order": {"agree": 1, "disagree": 0}, "mean_difference": -0.4, "mean_absolute_difference_as_percent_of_the_mean_size": 3.4, "mean_absolute_difference_in_changes_between_members_as_percent_of_their_mean_size": 22.2}}}]}